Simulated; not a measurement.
{"material": "amorphous Sn₄₇In₄₀Ga₁₃ oxide", "nominal_atomic_percent": {"Ga": 4.75, "In": 14.63, "O": 63.44, "Sn": 17.18}, "how_its_cells_were_made": "The learned potential PET-MAD-S 1.6 cooled 6 melts of about 101 atoms (starting temperature 3300 to 3800 K) at 73 to 250 K/ps, with its pressure corrected to DFT's, to 45% of their starting temperature, and then to 300 K in a few ps. VASP, in r²SCAN+rVV10 without spin, then relaxed each glass's atoms and volume at 0 K. Springs kept the hot anions from pairing. So fast a quench leaves more disorder than a real glass has, and the composition may really crystallise or unmix.", "cell": "Number 3 of 6. One cell's values scatter about the glass's.", "atoms_in_the_cell": {"Ga": 5, "In": 15, "O": 64, "Sn": 17}, "structure": {"method": "A learned potential's quench, last relaxed in r²SCAN+rVV10 by our DFT code.", "cubic_cell_side_angstrom": 10.824, "positions_angstrom": {"Ga": [[1.9, 5.11, 0.65], [7.42, 1.16, 6.06], [8.01, 2.73, 3.64], [2.57, 9.29, 7.24], [0.08, 8.33, 5.6]], "In": [[10.07, 10.3, 8.29], [10.08, 1.43, 0.25], [5.45, 7.17, 7.68], [6.97, 9.98, 9.86], [9.72, 10.68, 3.32], [1.93, 1.41, 9.07], [7.47, 4.49, 7.01], [4.14, 3.76, 6.78], [2.28, 10.71, 1.86], [5.64, 5.27, 0.56], [0.82, 2.82, 3.03], [7.6, 2.35, 9.35], [2.37, 6.25, 8.61], [4.54, 1.9, 3.95], [1.91, 0.98, 5.46]], "O": [[6.43, 2.51, 7.37], [8.31, 8.97, 7.95], [9.18, 7.61, 5.49], [0.4, 4.05, 1.35], [0.76, 0.96, 7.22], [3.8, 2.56, 8.65], [0.29, 0.98, 1.98], [3.23, 10.78, 8.16], [10.09, 6.6, 2.41], [6.26, 10.66, 6.76], [1.18, 7.03, 4.85], [0.16, 2.44, 9.48], [2.08, 6.04, 2.33], [2.77, 8.87, 2.98], [8.43, 10.56, 5.12], [2.11, 6.94, 10.81], [3.03, 9.58, 0.24], [0.03, 1.64, 4.64], [0.64, 9.17, 7.05], [8.37, 1.29, 2.46], [5.47, 8.78, 9.08], [1.81, 4.54, 9.69], [8.1, 8.37, 10.64], [7.6, 5.06, 5.06], [8.76, 3.11, 0.14], [5.56, 5.3, 6.65], [9.04, 3.62, 8.01], [3.88, 1.74, 6.04], [2.52, 8.32, 8.85], [5.54, 5.01, 2.66], [0.81, 3.51, 6.96], [7.48, 6.27, 8.22], [0.57, 9.09, 1.43], [8.07, 9.46, 2.65], [8.7, 4.22, 2.86], [6.12, 9.74, 0.99], [9.93, 5.64, 10.09], [0.6, 10.71, 9.91], [0.15, 9.24, 4.0], [5.28, 7.27, 1.07], [7.66, 5.97, 0.74], [8.47, 2.66, 5.45], [2.75, 1.45, 0.28], [6.22, 7.78, 5.69], [8.85, 0.99, 7.41], [7.34, 6.98, 3.35], [4.59, 3.92, 4.64], [0.36, 6.01, 7.65], [5.77, 0.96, 9.64], [10.46, 8.33, 9.31], [8.57, 0.5, 9.97], [4.17, 6.73, 4.16], [5.18, 10.21, 3.86], [3.53, 4.17, 1.15], [6.56, 1.63, 4.26], [5.26, 1.58, 1.89], [4.44, 6.29, 9.41], [10.22, 4.76, 5.01], [5.96, 3.52, 10.37], [2.67, 9.96, 5.47], [3.84, 8.09, 6.57], [2.0, 4.08, 4.22], [2.86, 5.35, 6.78], [2.57, 1.4, 3.39]], "Sn": [[0.01, 4.31, 8.79], [1.12, 5.21, 5.81], [4.15, 8.08, 10.44], [6.59, 0.09, 2.56], [7.71, 8.98, 6.03], [10.13, 2.27, 6.52], [7.22, 7.93, 1.56], [8.87, 7.21, 9.23], [1.06, 7.72, 2.84], [3.55, 4.97, 3.16], [9.06, 6.03, 4.05], [4.89, 0.96, 7.76], [4.0, 8.74, 4.6], [4.52, 2.26, 0.08], [9.31, 4.83, 1.04], [5.95, 5.93, 4.5], [1.21, 8.79, 10.4]]}}, "density": {"method": "The volume that VASP's r²SCAN+rVV10 gave after the learned potential's quench.", "known_error": "It was 4% from the measured density (root mean square) in 45 oxide glasses and dense films.", "g_per_cm3": 6.7}, "thermal_conductivity": {"method": "Calculated by the harmonic theory of Allen and Feldman, in r²SCAN+rVV10 without spin, by our plane-wave PAW DFT code. That relaxed the cell's atoms again at its volume, to 0.003 eV/Å, and found its force constants by perturbation theory, at 500 eV and Γ. They were interpolated to 4×4×4 wavevectors, with the long-ranged forces of the Born charges. A mode's diffusivity sums its couplings to the others by the heat flux, and we gave that sum's delta function a Gaussian's standard deviation of 1 meV, which is four spacings of the lower half of the modes. The modes have Bose–Einstein statistics, and the structure is frozen at every temperature. Anharmonicity, the long free paths of sound waves, any electrons' heat and a film's interfaces are left out.", "known_error": "It usually reads low, and it failed its check on films. For about 55 bulk oxide glasses at room temperature, it gave a median 0.8 of the measured value, and 0.65 to 1.1 for eight in ten. About a quarter of those were measured as diffusivities, which we multiplied by our own heat capacities. For 19 oxide and nitride films the median was 0.8 too, but that range was 0.5 to 1.6, and it predicted the changes between one laboratory's films no better than assuming none. In–Zn and In–Ga–Zn oxides read 0.45 to 0.75, and no oxide of Hf or Zr could be checked. Other temperatures are nearly unchecked, and the cold values can be much lower still, as Si₃N₄'s was at 100 K.", "at_300_k_w_per_m_k": 0.832, "along_x_y_and_z_at_300_k_w_per_m_k": [0.842, 0.831, 0.823], "by_temperature_w_per_m_k": {"100 K": 0.452, "150 K": 0.603, "200 K": 0.708, "250 K": 0.781, "300 K": 0.832, "400 K": 0.894, "500 K": 0.927, "600 K": 0.947}}, "dielectric_response": {"method": "Perturbation theory in r²SCAN+rVV10 by our DFT code, on a shifted 2×2×2 mesh, with the ions' part from the harmonic modes at Γ. One soft mode can dominate that part in a cell.", "known_error": "These weren't themselves checked against measurements. In 356 oxide cells both constants were a median 2% above those of a method in VASP, whose static constant erred by about 25% against measured oxides. That one was 1.6 to 1.8 times too high for five of nine films with much La or Zr, and only 0.4 to 0.6 of the four highest measured constants, those of Nb₂O₅, SrTa₂O₆, LaLuO₃ and a bismuth borate.", "electronic_dielectric_constant": 4.35, "static_dielectric_constant": 17.0, "mean_born_charges_e": {"Ga": 3.02, "In": 3.37, "O": -2.11, "Sn": 4.09}}, "notes_on_the_results": {"remarks": ["1 of the 6 melts showed Bragg peaks at first, and ended amorphous only when cooled again, faster."]}, "run_times": ["r²SCAN+rVV10 relaxation, perturbation theory with a field and Allen–Feldman sums in our DFT code (101 atoms): 642 s on 16 vCPUs (AMD EPYC)."]}